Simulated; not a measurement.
{"formula": "NaTlUSe3", "space_group": "P2_1/m", "property": "magnetic ground state among collinear orders", "method": {"name": "r²SCAN+rVV10", "program": "dft", "known_error": "On compounds of Ce, Yb and the actinides in our tests, it told rightly whether a magnet has a net moment or is an antiferromagnet in 29 of 41, and gave moments to 30 of 43 that have no magnetic order. Its competing phases and elements may have used any of our builds. Put on one zero, their energies agreed within 0.13 meV per atom in nine of ten, but about one magnetic run in fifty ended in another state."}, "notes": ["The moments are spins alone, and a site's is that within a sphere whose radius is about 0.4 of its atom's shortest bond.", "A label such as Se1 counts that element's sites, in the structure's order.", "The values with spin–orbit coupling rest on a further run, with no atom moved and the spins started along c. All the others leave it out. A small change in an actinide's spin doesn't show that the coupling matters little.", "The polarisation is averaged over about 0.1 eV.", "A partly filled 5f shell has several states in r²SCAN, and a calculation can end in one that is up to 0.1 eV per atom above the lowest, with another gap and another ranking of the magnetic orders.", "The moments on uranium are the spins alone, without the orbital moment, which opposes the spin and is usually as large or larger. The real moments on uranium, and their order, may be quite different, or they may vanish.", "r²SCAN+rVV10 can give a metal moments that are too large, or that the real one lacks, and can choose the wrong order."], "caution": "Some of these results are doubtful; see the notes after them.", "values": {"magnetic_order": "ferromagnetic", "kind_of_order_is_decided_in_this_method": false, "net_moment_μB_per_formula_unit": 2.0, "magnetisation_T": 0.14, "site_moments_μB": {"U": 1.98, "Se1": -0.09, "Se2": -0.06, "Se3": -0.06}, "spin_polarisation_at_fermi_level_percent": 100, "whole_band_gap_of_the_insulating_spin_eV": 1.93, "with_spin_orbit": {"sizes_of_spin_moments_μB": {"U": 1.84}, "net_spin_moment_μB_per_formula_unit": 1.89}, "without_it_on_the_same_k_points": {"sizes_of_spin_moments_μB": {"U": 1.97}, "net_spin_moment_μB_per_formula_unit": 2.0}, "list_of_orders": [{"order": "spins opposed in none of the U–U pairs at 4.21 Å, none at 4.40 Å, all at 6.84 Å and all at 7.96 Å", "energy_meV_per_magnetic_atom": -33}, {"order": "spins opposed in none of the U–U pairs at 4.21 Å, all at 4.40 Å, none at 6.84 Å and none at 7.96 Å", "energy_meV_per_magnetic_atom": -29}, {"order": "spins opposed in none of the U–U pairs at 4.21 Å, all at 4.40 Å, none at 6.84 Å and all at 7.96 Å", "energy_meV_per_magnetic_atom": -29}, {"order": "spins opposed in none of the U–U pairs at 4.21 Å, all at 4.40 Å, all at 6.84 Å and none at 7.96 Å", "energy_meV_per_magnetic_atom": -29}, {"order": "spins opposed in all of the U–U pairs at 4.21 Å, half at 4.40 Å, half at 6.84 Å and all at 7.96 Å", "energy_meV_per_magnetic_atom": -23}, {"order": "parallel spins", "energy_meV_per_magnetic_atom": 0}]}, "structure": {"cell": {"a": 7.961, "b": 4.215, "c": 10.028, "beta": 93.69}, "sites": [["Na", "2e", 0.2363, 0.25, 0.487], ["Tl", "2e", 0.9393, 0.25, 0.8379], ["U", "2e", 0.5798, 0.25, 0.1857], ["Se", "2e", 0.3068, 0.25, 0.9844], ["Se", "2e", 0.5701, 0.25, 0.6743], ["Se", "2e", 0.8827, 0.25, 0.3325]], "relaxed_in": "r²SCAN+rVV10", "starting_structure": "a calculated one from the Alexandria database"}, "ground_state": {"method": "r²SCAN+rVV10", "program": "dft", "energy_above_hull_meV_per_atom": 26}, "notes_on_the_results": {"notes": ["By their coarse meshes of k-points, the list's energies can be several meV off.", "The magnetic order is undecided, since the lowest states are too close to rank with confidence. One of them has opposed spins and no net moment, and the values are for another.", "This is the lowest state found from 11 collinear starts. The list's distances and energies, per U, are from rougher runs with fewer k-points, on the structure relaxed from parallel spins. With the two compared states relaxed and with the full k-points, the best other state lies 0.2 meV per U higher. The list leaves out further states, from −29 up.", "The rougher runs and the final ones disagree by far more than their k-points explain, so they probably reached different fillings of the orbitals. So the differences from parallel spins in the list aren't couplings of the spins, and the order is in doubt.", "It is a half-metal, with its gap in the minority spin. r²SCAN puts the filled 5f levels of uranium too high and the empty ones too low, which can close a gap, and then makes its magnetic order and spin polarisation unreliable.", "Spin–orbit coupling takes the ground state's density of states at the Fermi level from 0.36 to 0.80 per eV per atom. So large a change may come from a sharp peak, and is then unreliable."]}}